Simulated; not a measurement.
{"formula": "BaNiSn3", "space_group": "I4mm", "property": "optical response and colour of a metal", "method": {"name": "r²SCAN", "program": "dft", "known_error": "In our tests on 21 metals, its reflectance near 633 nm missed the measured one by 4 percentage points in the median, but by 19 to 28 in copper, TiN and AuAl₂, and in an earlier test by 38 in VN."}, "notes": ["The spectrum is that of independent particles, without local fields or spin–orbit coupling. The free electrons' damping isn't calculated, but taken as 0.1 eV. The transitions between bands are smeared by 0.1 eV, and their lifetimes, which would smooth peaks and dips, are left out.", "A reflectance is a flat surface's at normal incidence, and the colour is that of its mirror reflection in daylight. They and ε are means over polarisations. The film is free-standing and has that mean ε, and the sunlight is AM1.5G. The sphere is far smaller than the wavelength, and a value for a range is a mean over photon energy.", "The lowest plasmon is taken as the first energy at which ε₁ rises through zero with an ε₂ under 2, or under 5 if that zero is sharp. The strongest peak of energy loss can lie far higher. Over 8 eV ε₁ often grazes zero, so the plasmon can be many eV wide, and another zero could have counted. Its energy hasn't been tested against measurement."], "structure": {"cell": {"a": 4.833, "c": 10.97}, "sites": [["Ba", "2a", 0, 0, 0], ["Ni", "2a", 0, 0, 0.3415], ["Sn", "2a", 0, 0, 0.5738], ["Sn", "4b", 0, 0.5, 0.2511]], "relaxed_in": "r²SCAN", "starting_structure": "a calculated one from the Materials Project"}, "values": {"unscreened_plasma_energy_of_free_electrons_eV": 4.17, "least_unscreened_plasma_energy_over_polarisations_eV": 3.59, "polarisation_of_plasmon_and_onset": "across c", "lowest_plasmon_eV": 11.81, "interband_onset_eV": null, "reflectance_percent": {"450 nm": 55, "550 nm": 56, "633 nm": 59, "650 nm": 59}, "permittivity_at_633_nm": {"ε1": -3.2, "ε2": 22}, "interband_ε2": {"0.5 eV": 47, "0.75 eV": 44, "1 eV": 23, "1.25 eV": 23, "1.5 eV": 27, "2 eV": 22, "3 eV": 13, "5 eV": 6.4}, "plasmonic_quality_−ε1/ε2_at_633_nm": 0.14, "colour_CIELAB": {"L*": 80, "a*": 2, "b*": 1, "C*": 2}, "sunlight_absorbed_by_an_opaque_piece_percent": 41, "daylight_through_a_10_nm_film_percent": 22, "width_of_hyperbolic_range_eV": 0.0, "absorption_of_a_small_sphere_in_water_um2_per_um3": {"400 to 700 nm": 16, "700 to 1350 nm": 5.0}, "mean_interband_ε2_from_800_to_2500_nm": 31}, "ground_state": {"method": "r²SCAN", "program": "dft", "energy_above_hull_meV_per_atom": 10, "magnetic_order": "none"}, "notes_on_the_results": {"notes": ["The free electrons' plasma energy is 4.17 eV (4.4 across c and 3.6 along c). The plasmon is given for light polarised across c, where the crystal conducts best. With the transitions between bands, the lowest plasmon lies at 11.81 eV, where that polarisation's ε₁ rises through zero and ε₂, with the free electrons' part, is 0.63.", "For light polarised across c, the ε₂ of the transitions between bands is already over 1 at 0.3 eV, the lowest energy that is looked at, so no onset is given. A clear window, in which it stays under 1 just above the plasmon, is looked for only where the plasmon lies under 5 eV.", "The absorption of a small sphere of it in water has no strong, clear peak between 0.5 and 5 eV, but rises to 82 μm² per μm³ by 5 eV. The sphere's plasmon needs ε₁ near −3.5 and a small ε₂.", "From 0.67 eV to 1.94 eV, ε₁ is negative for one polarisation and positive for another, and that is the widest of several such stretches. But to count as hyperbolic it has to be larger in size than ε₂ in both, and no such range is 0.05 eV wide. Within that stretch it comes nearest at 1.00 eV, where ε is −18 + 27i across c and 12 + 19i along c."]}, "run_times": {"this_property": ["r²SCAN single point with independent-particle optics (5 atoms, 512 k-points, 46 empty bands): 7.8 min on 4 vCPUs (AMD EPYC)."]}}